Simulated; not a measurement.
{"formula": "In3CrO6", "space_group": "R-3", "property": "effective masses", "method": {"name": "r²SCAN+U without spin–orbit coupling or phonons, as the bare bands' conductivity masses, averaged over each edge's carriers at 300 K", "program": "The DFT code and BoltzTraP2 26.3.1"}, "notes": ["A carrier's mass is the harmonic mean over directions.", "The distance to the next band is the least at one k-point, among the states within 0.1 eV of the edge.", "A density-of-states mass is that of one band with both spins which would hold as many carriers.", "Spin–orbit coupling on its heavy atoms can change the masses markedly.", "The moments are held in their order, which a real crystal may have lost at 300 K. Another order, even of nearly the same energy, can halve or double a heavy mass.", "These masses can depend strongly on the U, and with the same U two codes differed by a quarter in one of our tests. Real carriers in such a crystal may hop as small polarons, which are left out.", "The remaining notes are on the crystal's structure and ground state.", "In our tests on oxides, the gap in r²SCAN with a U missed measured ones by 0.5 eV on average, and was about as often too wide as too narrow.", "r²SCAN+U can choose the wrong magnetic order, or give one to a crystal that really has none."], "caution": "Some of these results are doubtful; see the notes after them.", "values": {"electron_mass_mₑ": 0.29, "electron_masses_by_direction_mₑ": {"in the ab plane": 0.28, "along c": 0.29}, "electron_density_of_states_mass_mₑ": 0.25, "effective_density_of_conduction_states_at_300_K_per_cm3": 3.1e+18, "conduction_bottom_at": "Γ", "distance_to_the_next_conduction_band_of_its_spin_eV": 1.85, "distance_to_the_conduction_bottom_of_the_other_spin_eV": 0.01, "hole_mass_mₑ": 14, "hole_masses_by_direction_mₑ": {"in the ab plane": 15, "along c": 12}, "hole_density_of_states_mass_mₑ": 15, "effective_density_of_valence_states_at_300_K_per_cm3": 1.5e+21, "valence_top_at": "Γ", "distance_to_the_next_valence_band_of_its_spin_eV": 0.0, "distance_to_the_valence_top_of_the_other_spin_eV": 0.01}, "structure": {"cell": {"a": 8.954, "c": 10.575}, "sites": [["In", "18f", 0.0421, 0.2667, 0.2069], ["Cr", "3a", 0, 0, 0], ["Cr", "3b", 0, 0, 0.5], ["O", "18f", 0.0245, 0.2046, 0.4031], ["O", "18f", 0.0269, 0.185, 0.8823]], "relaxed_in": "r²SCAN+U (U = 1 eV on Cr)", "starting_structure": "a calculated one from the Alexandria database"}, "ground_state": {"method": "r²SCAN+U", "program": "dft", "energy_above_hull_meV_per_atom": 13, "magnetic_order": "ferrimagnetic", "kind_of_order_is_decided_in_this_method": false}, "notes_on_the_results": {"notes": ["The remaining notes are on the crystal's structure and ground state.", "The magnetic order is undecided, since the lowest states are too close to rank with confidence. Its opposed Cr moments are equal, as in an antiferromagnet, and it counts as ferrimagnetic only because no symmetry relates their sites."], "on_the_method": {"known_error": "We have no test on magnets or on bands as narrow as its holes', whose masses depend strongly on the functional and the U, and whose real carriers often hop as small polarons."}}, "run_times": {"this_property": ["r²SCAN+U single point with band energies, 6 runs (20 atoms, 6×6×6 k-mesh, spin-polarised): from 16 s (bands at 48 k-points) to 2.5 min (bands at 283 k-points) on 16 vCPUs, summing to 4.8 min.", "BoltzTraP2, band interpolation and Boltzmann transport (20 atoms, 8 bands, 527 irreducible k-points): 23 s on 4 vCPUs (AMD EPYC).", "Together these used 79 vCPU-minutes."]}}